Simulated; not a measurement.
{"formula": "La2NiGa12", "space_group": "P4/nbm", "property": "surface energy and work function", "of": {"face": "(1 0 0)", "terminations": ["4 Ga, with 2 Ga at 0.39 Å beneath it as cut", "2 Ga, with La2NiGa4 at 1.13 Å beneath it as cut"]}, "method": {"name": "r²SCAN on a slab", "program": "dft", "known_error": "In our r²SCAN tests, work functions were 0.2 eV too low on average and up to 0.7 (37 faces of 16 crystals), and five elements' mean surface energies within 21% of measurement; compounds' are untested."}, "notes": ["The slab has no spin, so any moment that Ni would take up at the face is left out.", "The surface stress is rough: in our test on one face of a metal, it went from 0.8 to 1.9 N/m with the mesh and the thickness.", "The slab's two sides differ, so its energy and stress are their means, and any pair of numbers is in the order of the terminations.", "The slab is bare and stoichiometric. A learned potential (PET-OMat) chose its cut and starting positions, from which r²SCAN relaxed it, with its middle held. A reconstruction may have been missed, and no other thickness was tried."], "caution": "Some of these results are doubtful; see the notes after them.", "structure": {"origin_choice": 2, "cell": {"a": 6.066, "c": 15.443}, "sites": [["La", "4h", 0.75, 0.25, 0.2427], ["Ni", "2c", 0.75, 0.25, 0], ["Ga", "4g", 0.25, 0.25, 0.1795], ["Ga", "4g", 0.25, 0.25, 0.3394], ["Ga", "8m", 0.0003, 0.9997, 0.0823], ["Ga", "8m", 0.0643, 0.9357, 0.5724]], "relaxed_in": "r²SCAN", "starting_structure": "a measured one from the Crystallography Open Database", "slab": {"atoms": 60, "thickness_A": 12.1, "surface_cell": {"a": 6.07, "b": 15.44, "gamma": 90.0}}}, "values": {"mean_surface_energy_J_per_m2": 1.04, "work_function_eV": [4.2, 3.82], "mean_tensile_surface_stress_averaged_over_directions_N_per_m": 1.0, "outer_atoms_move_out_from_slab_middle_A": [{"Ga": -0.16}, {"Ga": -0.72}]}, "ground_state": {"method": "r²SCAN", "program": "dft", "energy_above_hull_meV_per_atom": 2, "magnetic_order": "none"}, "notes_on_the_results": {"notes": ["Relaxing moves Ga atoms by up to 1.2 Å, so the values are of a face that has rearranged, and may no longer end as it was cut.", "The cut breaks 23.5 Ga–Ga (2.49 to 3.13 Å), 12.8 La–Ga (3.19 to 3.38 Å) and 4.3 Ni–Ga (2.49 to 2.50 Å) bonds per nm², for the two new faces together.", "Another cut of this face gives 1.01 J/m², as the mean of its two sides.", "Another cut of this face, which the learned potential puts about as low or lower, wasn't calculated to the end or failed a check."]}, "run_times": {"this_property": ["The learned potential PET-OMat, first guess at the structure, which DFT may not use (30 atoms): 12 s on 4 vCPUs (Intel Xeon).", "The learned potential PET-OMat, screening and relaxations of candidate slabs, 5 runs: from 90 s (at most 112 atoms, 1 face) to 5.1 min (at most 153 atoms, 5 faces) on 16 vCPUs, summing to 14 min.", "r²SCAN relaxation in a fixed cell, 6 runs (cell with vacuum): from 74 s (30 atoms, 36 k-points, 12 steps) to 13 min (90 atoms, 12 k-points, 16 steps) on 16 vCPUs (AMD EPYC), summing to 28 min.", "r²SCAN single point, 9 runs: from 23 s (30 atoms, 405 k-points) to 3.6 min (90 atoms, 27 k-points, cell with vacuum) on 16 vCPUs (AMD EPYC), summing to 16 min.", "Together these used 16 vCPU-hours.", "These runs were for 6 cuts of its faces together."]}}